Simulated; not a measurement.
{"formula": "U2O2Te", "space_group": "I4/mmm", "property": "magnetic ground state among collinear orders", "method": {"name": "r²SCAN", "program": "dft", "known_error": "On compounds of Ce, Yb and the actinides in our tests, it told rightly whether a magnet has a net moment or is an antiferromagnet in 29 of 41, and gave moments to 30 of 43 that have no magnetic order."}, "notes": ["The moments are spins alone, and a site's is that within a sphere whose radius is about 0.4 of its atom's shortest bond.", "The values with spin–orbit coupling rest on a further run, with no atom moved and the spins started along c. All the others leave it out.", "The polarisation is averaged over about 0.1 eV.", "A partly filled 5f shell has several states in r²SCAN, and a calculation can end in one that is up to 0.1 eV per atom above the lowest, with another gap and another ranking of the magnetic orders. In our tests, r²SCAN's volumes for metals with moments on uranium ran from 4% too small to 7% too large.", "The moments on uranium are the spins alone, without the orbital moment, which opposes the spin and is usually as large or larger. The real moments on uranium, and their order, may be quite different, and in many such metals they vanish.", "Without a U, r²SCAN can turn an insulating oxide or halide with moments into a metal.", "r²SCAN can give a metal moments that are too large, or that the real one lacks, and can choose the wrong order."], "caution": "Some of these results are doubtful; see the notes after them.", "values": {"magnetic_order": "ferromagnetic", "kind_of_order_is_decided_in_this_method": false, "net_moment_μB_per_formula_unit": 6.0, "magnetisation_T": 0.68, "site_moments_μB": {"U": 2.27, "O": -0.03}, "spin_polarisation_at_fermi_level_percent": 100, "whole_band_gap_of_the_insulating_spin_eV": 2.74, "with_spin_orbit": {"sizes_of_spin_moments_μB": {"U": 2.13}, "net_spin_moment_μB_per_formula_unit": 5.76}, "without_it_on_the_same_k_points": {"sizes_of_spin_moments_μB": {"U": 2.26}, "net_spin_moment_μB_per_formula_unit": 6.0}, "list_of_orders_from_another_structure_or_filling": [{"order": "spins opposed in half of the U–U pairs at 3.76 Å, none at 3.88 Å and half at 6.87 Å", "energy_meV_per_magnetic_atom": -52}, {"order": "spins opposed in 3/4 of the U–U pairs at 3.76 Å, none at 3.88 Å and half at 6.87 Å", "energy_meV_per_magnetic_atom": -49}, {"order": "spins opposed in 1/4 of the U–U pairs at 3.76 Å, none at 3.88 Å and half at 6.87 Å", "energy_meV_per_magnetic_atom": -46}, {"order": "spins opposed in half of the U–U pairs at 3.76 Å, none at 3.88 Å and none at 6.87 Å", "energy_meV_per_magnetic_atom": -43}, {"order": "spins opposed in half of the U–U pairs at 3.76 Å, all at 3.88 Å and all at 6.87 Å", "energy_meV_per_magnetic_atom": -33}, {"order": "parallel spins", "energy_meV_per_magnetic_atom": 0}]}, "structure": {"cell": {"a": 3.995, "c": 12.836}, "sites": [["U", "4e", 0, 0, 0.3471], ["O", "4d", 0, 0.5, 0.25], ["Te", "2a", 0, 0, 0]], "relaxed_in": "r²SCAN", "starting_structure": "a calculated one from the Materials Project"}, "ground_state": {"method": "r²SCAN", "program": "dft", "energy_above_hull_meV_per_atom": 0}, "notes_on_the_results": {"notes": ["By their coarse meshes of k-points, the list's energies can be several meV off.", "One compound that might be among its lowest competing phases, U₁₇O₃₁ (from the Materials Project, space group Cm, with 48 atoms in its primitive cell), went uncalculated, so the energy above the hull may be too low.", "The magnetic order is undecided, since the lowest states are too close to rank with confidence. One of them has opposed spins and no net moment, and the values are for another. The pairs that Te bridges at over 140° are U–Te–U at 6.88 Å (180°).", "This is the lowest state found from 12 collinear starts. The list's distances and energies, per U, are from rougher runs with fewer k-points, on the structure to which parallel spins first relaxed. With the two compared states relaxed and with the full k-points, the best other state lies 1.0 meV per U higher. The list leaves out further states, from −32 up.", "Parallel spins gain 58 meV per U by a distortion that changes the crystal's symmetry, to which an opposed order led, and the comparison allows for that. Much of that gain may come from another filling of the f orbitals, and not from the atoms' moves.", "The list is from before parallel spins gained 58 meV per U, so its differences hold much of that gain, and aren't couplings of the spins.", "It is a half-metal, with its gap in the minority spin. DFT can miss strong correlation in the 5f bands of uranium, so the real states at the Fermi level may be quite different.", "Spin–orbit coupling takes the ground state's density of states at the Fermi level from 0.23 to 0.28 per eV per atom."]}}